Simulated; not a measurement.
{"material": "amorphous SiO₂/largely crystalline HfO₂ with an oxide layer of 75% Ga and 25% Mo", "family": "dipole layers between amorphous silica and largely crystalline hafnia", "design": {"dopant": "Mo", "codopant": "Ga", "share": 75}, "added_cations_1e14_per_cm2": {"Ga": 5.44, "Mo": 1.81}, "method": "Learned potentials made this structure. NEP89 quenched the two films, and PET-MAD relaxed them, and then, with every mass set to 25 u, melted the middle of the stack at 5000 K, held it at 3200 K for 4.5 ps, cooled it to 1400 K in 9 ps and then to 100 K, and relaxed it. r²SCAN at 500 eV (PAW, Γ point, dipole correction) then relaxed it for up to 12 steps, towards 0.12 eV/Å. Atoms tagged 0 stayed where the potentials put them, and those tagged 2 moved as one body. The undoped stacks' and crystalline oxides' values were calculated beforehand in the DFT code, with the same PAW files. A threshold shift is the vacuum step of a blank, which is the same stack with a layer of HfO₂, less this stack's.", "check_against_measurements": "This method missed its check: for six elements, differences between mean shifts were 0.32 V off, where 0.25 was allowed and predicting no change gives 0.44. That supports a large change's direction, and not its size. The other quantities are unchecked. No measured shift was compared for Ga. No measured shift was compared for Mo.", "limits": "There is no silicon channel, gate metal or fixed charge, and the layer was put at the interface by hand. The potentials have no explicit long-range electrostatics. PET-MAD's energies favour large dipoles more than r²SCAN's do, so it probably exaggerates differences between layers. The slab's free faces can set its gap. The melt's height is fixed by an assumed volume for each oxide, which the added thickness mostly repeats.", "note": "This is one small glass. Its step scatters from glass to glass by 0.6 to 1.2 V, depending on the layer, so only the mean of many is a prediction. A state's shares are as the DFT code divides it among the atoms, and another division would give other shares.", "zero_of_the_shifts": "The blank only adds HfO₂ to HfO₂, which should shift nothing, yet its vacuum step lies 0.26 ± 0.05 V from that of the stack with no layer, for an unknown cause. So the zero of these shifts is unsure by about that much, and those from the blank were mostly more negative than the measured ones.", "threshold_shift_of_all_cells_V": {"mean": 0.204, "standard_error": 0.068, "cells": 126, "mean_from_the_stack_with_no_layer": 0.467}, "r2SCAN": {"vacuum_step_hafnia_less_silica_eV": -0.358, "slab_gap_eV": 2.868, "highest_filled_state_shares": {"Si": 0.01, "O": 0.96, "Hf": 0.04, "Mo": 0.0, "Ga": 0.0}, "lowest_empty_state_shares": {"Si": 0.01, "O": 0.39, "Hf": 0.02, "Mo": 0.55, "Ga": 0.04}, "threshold_shift_V": -1.474, "largest_force_left_eV_per_angstrom": 0.068, "dopants": {"Ga": {"effective_coordination_number": 4.04, "oxygen_bond_angstrom": 1.857, "share_of_its_oxygens_on_Si": 0.48, "share_of_its_oxygens_on_Hf": 0.33}, "Mo": {"effective_coordination_number": 3.94, "oxygen_bond_angstrom": 1.77, "share_of_its_oxygens_on_Si": 0.25, "share_of_its_oxygens_on_Hf": 0.12}}, "Si_O_Si_bridges": 41, "oxygens_on_one_Si": 14, "O_O_bonds": 0}, "structure_from_the_learned_potentials": {"cell_angstrom": [10.5, 10.5, 29.0], "elements": "Si O O O O Si O Si O O O O O O O O Si O O O O Si Si O Si Si Si Si O O O O O O O O O Si O O O Si Si O O O Si O Si Si Si Si O O Si O O O O O O O Si Si O O Si Si O Si O O Hf O O O Hf O O Hf O Hf Hf Hf O O O Hf Hf Hf O O O O O O O O O O O Hf O Hf Hf O O O Hf Hf O Hf O Hf O O O O O Hf Hf O O O O O Hf O O O O Hf Hf O Hf O O O O O O O Hf Hf O Mo O O O O O Ga Ga O Ga O Mo O O Ga O Ga Ga O O O O", "tags": "11111001100110100000000001110111011111111100100110011011011010110000000121211111112121121212121212212222112111111121222221222111221221112222122211111111111111111111111", "positions_angstrom": [[0.118, 9.266, 10.791], [5.469, 3.074, 10.173], [9.543, 6.41, 17.006], [0.839, 7.85, 11.164], [1.359, 1.05, 18.365], [8.188, 0.898, 6.688], [1.486, 5.811, 5.04], [2.103, 8.152, 15.879], [9.574, 5.951, 11.308], [5.612, 6.841, 7.036], [10.018, 4.666, 8.299], [8.141, 3.284, 9.563], [8.099, 6.099, 13.549], [2.063, 1.444, 7.66], [9.203, 9.079, 9.944], [3.98, 1.221, 5.711], [5.26, 0.381, 6.282], [0.76, 6.857, 7.355], [5.217, 0.581, 7.882], [10.128, 4.132, 5.792], [8.543, 2.496, 7.015], [6.962, 6.324, 7.835], [1.515, 7.2, 5.949], [6.756, 0.891, 5.876], [4.861, 9.972, 8.99], [0.654, 6.219, 11.078], [9.479, 2.489, 10.093], [8.824, 0.419, 12.405], [9.312, 0.175, 5.714], [1.045, 2.886, 13.15], [7.216, 4.723, 11.492], [2.86, 2.804, 11.052], [3.102, 7.544, 6.162], [7.422, 10.149, 12.427], [4.858, 1.297, 14.994], [2.632, 9.503, 16.563], [6.362, 9.417, 9.688], [1.504, 3.535, 11.711], [1.164, 10.252, 9.958], [10.259, 1.69, 8.906], [6.479, 5.358, 9.075], [5.0, 2.435, 13.839], [1.259, 4.335, 5.753], [4.125, 8.691, 8.297], [1.357, 5.85, 9.651], [7.865, 5.227, 6.969], [2.407, 1.551, 6.029], [1.174, 4.726, 15.259], [8.052, 6.058, 11.947], [0.943, 5.465, 8.176], [9.067, 4.085, 7.048], [7.926, 9.137, 8.97], [8.931, 1.224, 13.785], [0.387, 9.993, 7.579], [9.636, 7.976, 16.512], [10.135, 9.955, 12.171], [1.448, 0.438, 5.333], [8.856, 1.464, 11.16], [4.93, 1.738, 12.368], [7.754, 7.709, 8.267], [0.199, 3.329, 10.758], [8.077, 10.421, 8.034], [6.786, 4.083, 10.074], [4.358, 2.056, 10.884], [0.643, 8.482, 5.396], [5.111, 9.277, 5.957], [0.287, 9.986, 5.955], [4.492, 8.036, 6.84], [2.027, 2.975, 5.296], [0.948, 0.635, 8.58], [1.867, 4.512, 7.256], [3.608, 4.569, 18.472], [8.55, 9.771, 22.422], [8.831, 9.652, 20.309], [4.669, 9.764, 23.908], [8.346, 8.345, 15.626], [10.351, 1.059, 19.826], [3.945, 1.282, 18.092], [6.14, 2.608, 20.034], [2.501, 6.351, 18.532], [9.386, 8.706, 17.983], [5.176, 7.925, 19.881], [0.715, 1.01, 23.519], [2.392, 9.746, 18.546], [7.435, 1.022, 22.139], [6.442, 4.415, 18.429], [6.203, 6.204, 20.013], [5.967, 1.017, 23.532], [7.551, 6.043, 18.34], [3.307, 6.255, 22.428], [3.583, 9.924, 20.244], [1.86, 9.757, 23.946], [1.026, 4.452, 17.997], [4.67, 6.259, 23.91], [3.678, 6.267, 20.34], [1.862, 6.255, 23.947], [0.479, 8.272, 15.694], [7.115, 6.271, 23.96], [1.865, 2.756, 23.946], [8.876, 6.298, 19.985], [4.72, 4.515, 21.945], [0.718, 8.008, 23.523], [4.716, 1.012, 21.947], [0.717, 4.508, 23.522], [2.414, 2.818, 18.59], [3.568, 3.325, 13.88], [4.672, 2.767, 23.902], [8.951, 4.223, 18.125], [7.578, 2.642, 18.589], [10.343, 8.029, 19.819], [3.825, 8.005, 18.487], [5.006, 0.93, 19.861], [6.773, 7.952, 18.29], [10.235, 4.522, 19.787], [9.962, 1.022, 21.935], [3.59, 2.692, 20.278], [9.967, 8.016, 21.94], [4.72, 8.007, 21.95], [9.92, 9.771, 23.893], [5.966, 4.517, 23.534], [8.553, 6.271, 22.428], [1.292, 8.053, 18.413], [7.438, 8.019, 22.142], [7.115, 2.768, 23.954], [7.112, 9.769, 23.952], [6.36, 0.737, 18.118], [5.017, 4.5, 19.88], [6.178, 9.734, 20.116], [2.189, 1.007, 22.131], [9.921, 6.266, 23.901], [0.902, 2.86, 20.032], [8.551, 2.772, 22.424], [3.306, 9.758, 22.429], [0.859, 9.792, 20.097], [7.678, 9.75, 18.673], [9.153, 3.771, 15.315], [9.964, 4.519, 21.939], [2.193, 8.006, 22.138], [7.437, 4.524, 22.144], [2.189, 4.507, 22.133], [8.853, 2.83, 20.299], [9.923, 2.767, 23.895], [5.968, 8.015, 23.537], [3.305, 2.759, 22.424], [1.537, 5.169, 11.991], [4.289, 7.661, 13.499], [7.315, 7.344, 11.324], [4.257, 0.532, 10.138], [3.078, 3.076, 16.514], [6.779, 2.648, 16.637], [7.07, 5.656, 16.189], [10.028, 2.499, 14.276], [6.5, 8.9, 11.602], [8.9, 1.016, 18.411], [7.236, 3.956, 15.424], [4.172, 6.07, 12.996], [2.142, 3.275, 15.056], [2.523, 6.733, 16.52], [5.714, 7.777, 14.546], [7.372, 6.986, 14.948], [4.724, 8.676, 12.052], [10.196, 4.703, 16.634], [5.262, 1.529, 16.728], [0.927, 6.189, 19.974], [0.926, 2.006, 15.46], [6.215, 3.461, 14.013], [2.732, 8.158, 14.31]]}, "structure_after_r2SCAN": {"cell_angstrom": [10.5, 10.5, 29.0], "elements": "Si O O O O Si O Si O O O O O O O O Si O O O O Si Si O Si Si Si Si O O O O O O O O O Si O O O Si Si O O O Si O Si Si Si Si O O Si O O O O O O O Si Si O O Si Si O Si O O Hf O O O Hf O O Hf O Hf Hf Hf O O O Hf Hf Hf O O O O O O O O O O O Hf O Hf Hf O O O Hf Hf O Hf O Hf O O O O O Hf Hf O O O O O Hf O O O O Hf Hf O Hf O O O O O O O Hf Hf O Mo O O O O O Ga Ga O Ga O Mo O O Ga O Ga Ga O O O O", "tags": "11111001100110100000000001110111011111111100100110011011011010110000000121211111112121121212121212212222112111111121222221222111221221112222122211111111111111111111111", "positions_angstrom": [[0.159, 9.23, 10.765], [5.554, 3.048, 10.176], [9.954, 6.124, 17.089], [0.879, 7.81, 11.114], [1.859, 0.747, 18.422], [8.188, 0.898, 6.688], [1.486, 5.811, 5.04], [2.51, 7.821, 15.961], [9.653, 5.873, 11.236], [5.612, 6.841, 7.036], [10.018, 4.666, 8.299], [8.215, 3.285, 9.604], [8.339, 5.997, 13.542], [2.063, 1.444, 7.66], [9.232, 9.075, 9.926], [3.98, 1.221, 5.711], [5.26, 0.381, 6.282], [0.76, 6.857, 7.355], [5.217, 0.581, 7.882], [10.128, 4.132, 5.792], [8.543, 2.496, 7.015], [6.962, 6.324, 7.835], [1.515, 7.2, 5.949], [6.756, 0.891, 5.876], [4.861, 9.972, 8.99], [0.729, 6.173, 11.063], [9.541, 2.475, 10.141], [8.924, 0.384, 12.431], [9.312, 0.175, 5.714], [1.272, 2.813, 13.173], [7.266, 4.722, 11.505], [3.001, 2.79, 11.108], [3.102, 7.544, 6.162], [7.521, 10.118, 12.462], [5.267, 1.085, 15.014], [3.078, 9.176, 16.605], [6.379, 9.402, 9.692], [1.622, 3.496, 11.74], [1.193, 10.234, 9.934], [10.27, 1.69, 8.909], [6.518, 5.346, 9.079], [5.342, 2.251, 13.882], [1.259, 4.335, 5.753], [4.125, 8.691, 8.297], [1.427, 5.804, 9.634], [7.865, 5.227, 6.969], [2.407, 1.551, 6.029], [1.547, 4.441, 15.372], [8.172, 6.01, 11.953], [0.943, 5.465, 8.176], [9.067, 4.085, 7.048], [7.939, 9.137, 8.972], [9.109, 1.156, 13.816], [0.387, 9.993, 7.579], [10.045, 7.683, 16.586], [10.215, 9.908, 12.156], [1.448, 0.438, 5.333], [8.918, 1.435, 11.188], [5.156, 1.661, 12.361], [7.754, 7.709, 8.267], [0.306, 3.256, 10.801], [8.077, 10.421, 8.034], [6.847, 4.078, 10.092], [4.48, 2.028, 10.932], [0.643, 8.482, 5.396], [5.111, 9.277, 5.957], [0.287, 9.986, 5.955], [4.492, 8.036, 6.84], [2.027, 2.975, 5.296], [0.948, 0.635, 8.58], [1.867, 4.512, 7.256], [4.115, 4.25, 18.516], [9.124, 9.466, 22.488], [9.382, 9.36, 20.372], [5.244, 9.459, 23.975], [8.742, 8.071, 15.726], [10.871, 0.748, 19.887], [4.451, 0.985, 18.135], [6.681, 2.285, 20.09], [3.01, 6.039, 18.6], [9.881, 8.418, 18.053], [5.694, 7.638, 19.936], [1.29, 0.704, 23.585], [2.897, 9.432, 18.603], [8.009, 0.717, 22.205], [6.946, 4.115, 18.5], [6.719, 5.907, 20.083], [6.541, 0.712, 23.599], [8.039, 5.755, 18.432], [3.882, 5.95, 22.494], [4.125, 9.612, 20.292], [2.435, 9.452, 24.013], [1.499, 4.16, 18.079], [5.244, 5.954, 23.976], [4.217, 5.956, 20.389], [2.436, 5.949, 24.013], [0.89, 7.943, 15.764], [7.689, 5.966, 24.027], [2.439, 2.451, 24.012], [9.402, 5.996, 20.053], [5.294, 4.209, 22.011], [1.292, 7.702, 23.59], [5.29, 0.707, 22.013], [1.291, 4.202, 23.589], [2.914, 2.513, 18.665], [3.902, 3.115, 13.984], [5.247, 2.461, 23.968], [9.44, 3.924, 18.196], [8.088, 2.342, 18.646], [10.865, 7.722, 19.886], [4.325, 7.703, 18.545], [5.526, 0.627, 19.916], [7.266, 7.662, 18.37], [10.758, 4.214, 19.864], [10.537, 0.716, 22.002], [4.136, 2.384, 20.336], [10.541, 7.711, 22.006], [5.294, 7.702, 22.016], [10.494, 9.466, 23.96], [6.541, 4.212, 23.601], [9.127, 5.965, 22.494], [1.79, 7.735, 18.463], [8.012, 7.714, 22.208], [7.69, 2.463, 24.021], [7.687, 9.463, 24.018], [6.854, 0.407, 18.141], [5.525, 4.191, 19.939], [6.719, 9.449, 20.198], [2.763, 0.702, 22.197], [10.495, 5.96, 23.967], [1.434, 2.555, 20.11], [9.125, 2.466, 22.49], [3.88, 9.453, 22.496], [1.4, 9.481, 20.144], [8.187, 9.457, 18.752], [9.519, 3.579, 15.386], [10.539, 4.214, 22.005], [2.768, 7.701, 22.204], [8.012, 4.219, 22.21], [2.764, 4.202, 22.199], [9.387, 2.529, 20.351], [10.497, 2.462, 23.962], [6.543, 7.709, 23.603], [3.88, 2.454, 22.491], [1.621, 5.138, 11.982], [4.611, 7.414, 13.532], [7.445, 7.323, 11.37], [4.299, 0.518, 10.155], [3.385, 2.713, 16.572], [7.236, 2.358, 16.687], [7.456, 5.405, 16.263], [10.33, 2.316, 14.314], [6.613, 8.872, 11.624], [9.4, 0.714, 18.485], [7.608, 3.71, 15.498], [4.538, 5.865, 12.889], [2.472, 2.969, 15.123], [2.984, 6.414, 16.58], [6.02, 7.517, 14.611], [7.695, 6.762, 15.046], [4.891, 8.584, 12.164], [10.63, 4.431, 16.726], [5.758, 1.206, 16.756], [1.46, 5.884, 20.052], [1.248, 1.673, 15.386], [6.564, 3.269, 14.07], [3.049, 7.799, 14.356]]}, "run_times": ["melt and quench of 2 cells with the learned potential PET-MAD, 64 runs (167 atoms): 2,276 to 6,122 s each on 4 vCPUs (AMD EPYC, Intel Xeon).", "r²SCAN relaxation, 128 runs (167 atoms): 87 to 890 s each on 16 vCPUs (AMD EPYC, Intel Xeon).", "HSE06 single point, 4 runs (167 atoms): 673 to 1,024 s each on 16 vCPUs (AMD EPYC, Intel Xeon)."]}